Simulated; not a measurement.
{"formula": "TlSc(BO3)2", "space_group": "R-3", "property": "band gap", "method": {"name": "HSE06, without phonons or spin–orbit coupling, but for the values that name the coupling", "program": "dft", "known_error": "In our tests on 150 semiconductors to which it gave 1 to 4 eV, HSE06 missed the measured gap by 0.3 eV on average, and was up to about 1 eV too narrow in ionic ones."}, "notes": ["The change that spin–orbit coupling makes to the gap is from HSE06 made self-consistent with it.", "Coordinates of k are in the reciprocal axes of the conventional cell."], "values": {"band_gap_eV": 3.99, "gap_type": "indirect", "valence_top_at": "zone-boundary point k = (0.5, 0, 0.5)", "conduction_bottom_at": "Γ", "least_direct_gap_eV": 4.53, "least_direct_gap_at": "Γ", "band_gap_with_spin_orbit_eV": 4.0, "least_direct_gap_with_spin_orbit_eV": 4.54}, "structure": {"cell": {"a": 4.878, "c": 15.636}, "sites": [["Tl", "3a", 0, 0, 0], ["Sc", "3b", 0, 0, 0.5], ["B", "6c", 0, 0, 0.2478], ["O", "18f", 0.0212, 0.2921, 0.2473]], "relaxed_in": "r²SCAN", "starting_structure": "a calculated one, made by putting other elements into a structure from the Materials Project or the Crystallography Open Database and relaxing it with the learned potential PET-OMat"}, "ground_state": {"method": "r²SCAN", "program": "dft", "energy_above_hull_meV_per_atom": 0, "band_gap_eV": 2.9, "band_gap_with_spin_orbit_eV": 2.91, "magnetic_order": "none"}, "run_times": {"this_property": ["HSE06 single point with band energies, 2 runs (10 atoms): 7 s (50 k-points, bands at 1 k-point) and 16 s (98 k-points, bands at 4 k-points) on 16 vCPUs (Intel Xeon).", "HSE06+SOC single point with band energies (10 atoms, 50 k-points, bands at 1 k-point): 39 s on 16 vCPUs (Intel Xeon).", "Together these used 17 vCPU-minutes."]}}